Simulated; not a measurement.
{"formula": "K3Y2CrSe6", "space_group": "C2/m", "property": "electric field gradients and quadrupole couplings", "method": {"name": "r²SCAN+rVV10", "program": "dft", "known_error": "In our tests on 74 crystals, none a known magnet or with a U, 83 quadrupole couplings lay typically 10% from the measured ones, but small ones can be far off, and in four salts with nearly degenerate d orbitals Fe's Mössbauer splittings were mostly 1.6 to 3 times too large."}, "notes": ["The gradients are for atoms at rest. Vzz is the tensor's principal value of largest size. A coupling is the size of eQVzz/h, for the isotope's tabulated quadrupole moment Q (Stone, IAEA, INDC(NDS)-0833, 2021). A site's number counts its element's sites in the structure's order.", "The gradients are those of the magnetic state, whose order, uneven filling of the orbitals or slight distortion can give a site a gradient or an asymmetry that the structure's symmetry forbids. Where it makes a site's atoms differ, the largest is given. An NQR line leaves out the hyperfine field of that order, which would split it.", "The remaining notes are on the crystal's structure and ground state.", "Without a U, the gap in r²SCAN+rVV10 of a compound with moments on an open d shell can be several times too narrow.", "r²SCAN+rVV10 can choose the wrong magnetic order, or give one to a crystal that really has none."], "caution": "The crystal's structure or ground state is in some doubt; see the notes after the results.", "values": {"sites": {"K1": {"Vzz_1e21_V_per_m2": -2.43, "asymmetry": 0.33, "Vzz_axis": "at 37° to its shortest bond (to Se)", "isotope": "39K", "quadrupole_coupling_size_MHz": 3.54, "highest_NQR_line_MHz": 1.8}, "K2": {"Vzz_1e21_V_per_m2": -2.08, "asymmetry": 0.0, "Vzz_axis": "at 34° to its shortest bond (to Se)", "isotope": "39K", "quadrupole_coupling_size_MHz": 3.04, "highest_NQR_line_MHz": 1.52}, "Y": {"Vzz_1e21_V_per_m2": 2.24, "asymmetry": 0.01}, "Cr": {"Vzz_1e21_V_per_m2": -0.4, "asymmetry": 0.23, "isotope": "53Cr", "quadrupole_coupling_size_MHz": 1.45, "highest_NQR_line_MHz": 0.733}, "Se1": {"Vzz_1e21_V_per_m2": 12.2, "asymmetry": 0.05}, "Se2": {"Vzz_1e21_V_per_m2": 12.0, "asymmetry": 0.05}}}, "structure": {"cell": {"a": 7.024, "b": 12.171, "c": 7.893, "beta": 107.38}, "sites": [["K", "2a", 0, 0, 0], ["K", "4g", 0, 0.3274, 0], ["Y", "4h", 0, 0.166, 0.5], ["Cr", "2d", 0, 0.5, 0.5], ["Se", "4i", 0.2584, 0, 0.7009], ["Se", "8j", 0.221, 0.3453, 0.699]], "relaxed_in": "r²SCAN+rVV10", "starting_structure": "a calculated one from the Alexandria database"}, "ground_state": {"method": "r²SCAN+rVV10", "program": "dft", "energy_above_hull_meV_per_atom": 43, "magnetic_order": "ferromagnetic", "kind_of_order_is_decided_in_this_method": false}, "notes_on_the_results": {"notes": ["The remaining notes are on the crystal's structure and ground state.", "The magnetic order is undecided, since the lowest states are too close to rank with confidence.", "The gap depends on the order: in r²SCAN+rVV10 and on the same k-points, another state, with opposed spins and no net moment, has a gap that is 0.07 eV wider."]}, "run_times": {"this_property": ["r²SCAN+rVV10 single point with electric field gradients (12 atoms, 160 k-points, spin-polarised): 56 s on 16 vCPUs (Intel Xeon)."]}}